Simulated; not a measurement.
{"formula": "CaMgPBr", "space_group": "R-3m", "property": "refractive index and optical absorption", "method": {"name": "r²SCAN+rVV10 by independent particles, moved to HSE06's gap, without excitons, local fields, phonons or spin–orbit coupling", "program": "dft", "known_error": "In our tests on 54 crystals with direct gaps over 1.2 eV, it missed the refractive index measured below the gap by 3% on average, while Abbe numbers were about a quarter too high, and absorption near the edge was often only half the measured."}, "notes": ["Local fields would lower the index and the absorption most for light polarised perpendicular to its layers. In our tests on four layered semiconductors, that index less the one within the layers was 0.2 to 0.6 too high, so a large birefringence may be half the real one, and a small one many times too small or of the wrong sign.", "The onsets share the error of HSE06's gap. In our tests on 150 semiconductors to which it gave 1 to 4 eV, HSE06 missed the measured gap by 0.3 eV on average, and was up to about 1 eV too narrow in ionic ones.", "Coordinates of k are in the reciprocal axes of the conventional cell.", "The remaining notes are on the crystal's structure and ground state.", "The gap in r²SCAN+rVV10 is typically 20 to 30% too narrow, by our tests."], "structure": {"cell": {"a": 4.222, "c": 39.489}, "sites": [["Ca", "6c", 0, 0, 0.0881], ["Mg", "6c", 0, 0, 0.3097], ["P", "6c", 0, 0, 0.3767], ["Br", "6c", 0, 0, 0.206]], "relaxed_in": "r²SCAN+rVV10", "starting_structure": "a calculated one from the Alexandria database"}, "values": {"refractive_index_at_long_wavelengths": 2.24, "electronic_permittivity": 5.03, "refractive_index_at_589_nm": 2.37, "refractive_index_at_589_nm_by_polarisation": {"across c": 2.39, "along c": 2.34}, "birefringence_at_long_wavelengths": 0.025, "birefringence_at_589_nm": 0.043, "abbe_number": 13, "onset_of_direct_absorption_at_1_per_μm_eV": 3.99, "onset_above_band_gap_eV": 1.2, "onset_of_direct_absorption_at_10_per_μm_eV": 4.08, "direct_absorption_at_589_nm_per_μm": 0, "efficiency_of_an_ideal_solar_cell_0.5_μm_thick_by_direct_absorption_percent": 0.3}, "ground_state": {"method": "r²SCAN+rVV10", "program": "dft", "energy_above_hull_meV_per_atom": 3, "magnetic_order": "none"}, "notes_on_the_results": {"notes": ["Every transition is moved up by 0.44 eV, which makes the least direct gap 3.44 eV, as in HSE06. The band gap in HSE06 is 2.78 eV, and without phonons nothing is absorbed between the two.", "The transition across r²SCAN+rVV10's least direct gap, at the zone-boundary point k = (0, 0.5, 1), is forbidden or nearly so: its Kane energy 2|p|²/m is under 0.01 eV. The first transition at that point whose mean Kane energy is 1 eV or more lies 0.63 eV higher.", "Direct absorption that is under 1 per μm, but can still matter in a thick piece, begins at the least direct gap of 3.44 eV.", "Some polarisation reaches 1 per μm at 3.76 eV, and at 4.12 eV all of them do, a spread of 0.36 eV. By axis, it is first reached at 3.76 eV across c and 4.12 eV along c.", "Up to 10 eV, the mean ε₂, smoothed by 0.1 eV, has peaks of 9.2 at 4.5 eV, 12 at 5.9 eV and 4.1 at 8.4 eV.", "Sunlight (AM1.5G) offers 3.2 mA/cm² above the band gap of 2.78 eV, of which a film 500 nm thick on a mirror, with no reflection at its front, absorbs 0.2 by direct transitions. With only the radiative loss of a perfect absorber with that gap, a film's efficiency would be 0.3%. With so indirect a gap a real film also absorbs with a phonon's help, as silicon does, and could be far more efficient."]}, "run_times": {"this_property": ["HSE06 single point with band energies (8 atoms, 64 k-points, bands at 2 k-points): 13 s on 16 vCPUs (Intel Xeon).", "r²SCAN+rVV10 single point with independent-particle optics (8 atoms, 100 k-points, 80 bands, k·p interpolation between the k-points): 31 s on 4 vCPUs (Intel Xeon).", "r²SCAN+rVV10 single point with independent-particle optics (8 atoms, 100 k-points, 1 k-point for the optics, 27 empty bands): 22 s on 4 vCPUs (Intel Xeon).", "Together these used 7.0 vCPU-minutes."]}}